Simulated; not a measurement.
{"formula": "MgSiO3", "space_group": "R-3", "property": "the elastic constants, and the bulk, shear and Young's moduli", "method": {"name": "small strains, starting from the crystal as relaxed in MS2", "program": "VASP 6.6.1", "run_in": "MS2", "as_run": ["VASP strained the relaxed crystal, in MS2."], "in_general": "The cell is strained slightly along each independent direction, its atoms are relaxed, and the elastic constants are read from the stresses, in the ground state's own method and magnetic order. The moduli are Hill's means for a dense polycrystal at 0 K. They say how a perfect crystal gives at first, and nothing of when it yields or breaks. Our DFT code, VASP or ABINIT gives the forces and stresses, and our own scripts fit the constants to them. Outside our DFT code they also relax the atoms, and they correct VASP's stress for its cutoff."}, "notes": ["VASP strained the relaxed crystal, in MS2."], "structure": {"cell": {"a": 4.731, "c": 13.539}, "sites": [["Mg", "6c", 0, 0, 0.1401], ["Si", "6c", 0, 0, 0.3422], ["O", "18f", 0.0117, 0.3812, 0.9262]], "relaxed_in": "MS2", "starting_structure": "a calculated one from the Materials Project"}, "values": {"bulk_modulus_in_GPa": 211, "shear_modulus_in_GPa": 134, "Young's_modulus_in_GPa": 331}, "notes_on_the_results": {"notes": ["Elastic constants in GPa (atoms relaxed under strains of about 1%, x along a and y in the plane of a and b): C₁₁ = 462, C₁₂ = 149, C₁₃ = 81.6, C₃₃ = 371, C₄₄ = 108, C₁₄ = 17.0, C₁₅ = 26.8.", "A polycrystal, by Hill's mean: bulk modulus 211 GPa, shear modulus 134 GPa, Young's modulus 331 GPa, Poisson's ratio 0.24."]}, "run_times": {"this_calculation": ["The learned potential PET-OMat, finite-difference Hessian to precondition DFT's relaxation, 4 runs (10 atoms): 9 to 10 s each on 4 vCPUs (AMD EPYC), summing to 37 s.", "VASP, MS2 relaxation in a fixed cell for the elastic constants, 4 runs (10 atoms, 6×6×6 k-mesh, 3 steps): 2.1 to 3.6 min each on 16 vCPUs (AMD EPYC), summing to 11 min.", "Together these used 2.9 vCPU-hours."]}}